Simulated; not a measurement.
{"formula": "KTaO3", "space_group": "Pm-3m", "property": "the optical frequencies, with the atoms that move in each", "method": {"name": "lattice dynamics at Γ, starting from the crystal as relaxed in PBE0", "program": "our DFT code", "run_in": "PBE0", "as_run": ["Our DFT code calculated the vibrations at Γ by perturbation theory in PBE0, for the relaxed crystal."], "in_general": "The harmonic frequencies at the zone centre of the primitive cell are calculated in the ground state's own method and magnetic order, for a metal or an insulator. They leave out the longitudinal shift, anharmonicity and the rest of the zone, so they can't show that a crystal is stable. Against 15 or more crystals' measurements, r²SCAN's and HSE06's highest frequency was typically 2 or 3% off, more if soft. Our DFT code gives the force constants, or VASP the forces on displaced atoms, from which our own scripts take them. The scripts impose the crystal's symmetry and the acoustic sum rule, and find the modes."}, "notes": ["Our DFT code calculated the vibrations at Γ by perturbation theory in PBE0, for the relaxed crystal."], "caution": "Some of these results are doubtful; see the notes after them.", "values": {"lowest_optical_vibration_at_Γ_in_cm⁻¹": -66, "highest_vibration_at_Γ_without_the_longitudinal_shift_in_cm⁻¹": 529}, "structure": {"cell": {"a": 3.986}, "sites": [["K", "1a", 0, 0, 0], ["Ta", "1b", 0.5, 0.5, 0.5], ["O", "3c", 0, 0.5, 0.5]], "relaxed_in": "PBE0", "starting_structure": "a measured one from the Crystallography Open Database"}, "notes_on_the_results": {"notes": ["Optical vibrations at Γ in cm⁻¹, each with the element that has the largest share of its kinetic energy: 66i (×3, 71% O), 189 (×3, 83% K), 276 (×3, 100% O), 529 (×3, 100% O). In a polar crystal these are the transverse frequencies.", "An imaginary frequency means that in PBE0 the crystal would distort along that vibration. Moving the atoms along the vibration at 66i cm⁻¹ would lower the space group to P4mm, R3m or Amm2, or further, depending on how its components are combined.", "With an imaginary vibration, no element's frequency in step with its copies is given, nor the root mean square of all."], "on_the_method": {"caveats": ["An imaginary frequency means that in PBE0 the crystal would distort along that vibration."]}}, "run_times": {"this_calculation": ["Our DFT code, PBE0 DFPT Γ-point phonons with their ground state (5 atoms, 128 k-points): 3.1 min on 16 vCPUs (Intel Xeon)."]}}